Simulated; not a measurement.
{"formula": "TiNiIrZn", "space_group": "I-4m2", "property": "Bader charges", "method": {"name": "r²SCAN, with Bader's analysis of the density", "program": "our DFT code", "known_error": "In our tests on over 100 crystals, our DFT code's and VASP's mean charges of an element differed by 0.01 e in the median, and by about 0.3 e at most, in perchlorates, where our DFT code's match a calculation with all the electrons."}, "notes": ["A Bader charge is not an oxidation state: in a salt it's usually smaller, and in an alloy it also counts how the atoms share the space.", "Our own script averages the atoms' charges, and gives any maximum of the density on a bond between two like atoms of a non-metal or metalloid to those atoms.", "Electrons between the atoms, as in an electride, count as an atom's unless the density has a maximum there.", "The values leave out spin–orbit coupling."], "values": {"mean_charges_e": {"Ti": 1.52, "Ni": -0.32, "Ir": -1.43, "Zn": 0.24}, "mean_basin_volumes_Å3": {"Ti": 9.0, "Ni": 12.7, "Ir": 20.3, "Zn": 11.2}}, "structure": {"cell": {"a": 3.943, "c": 6.837}, "sites": [["Ti", "2a", 0, 0, 0], ["Ni", "2c", 0, 0.5, 0.25], ["Ir", "2d", 0, 0.5, 0.75], ["Zn", "2b", 0, 0, 0.5]], "relaxed_in": "r²SCAN", "starting_structure": "a calculated one from the Alexandria database"}, "ground_state": {"method": "r²SCAN", "program": "our DFT code", "energy_above_hull_meV_per_atom": 0, "magnetic_order": "none"}, "run_times": {"this_property": ["Our DFT code, r²SCAN single point with Bader charges (4 atoms, 3,888 k-points): 32 s on 4 vCPUs (AMD EPYC)."]}}